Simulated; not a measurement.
{"formula": "Sr4CaAu2O8", "space_group": "I4/mmm", "property": "phonon spectrum", "method": {"name": "harmonic phonons by finite displacements in r²SCAN", "program": "Our DFT code for the forces and phonopy 4.13 for the interpolation, with our own scripts for the force constants and sums", "known_error": "In our tests of r²SCAN, 11 of 136 crystals with a measured structure had an imaginary mode, and in 7 crystals whose lowest mode was at 20i to 73i cm⁻¹, VASP's lay within 9 cm⁻¹ of it."}, "notes": ["The force constants are from frozen waves at 4 distinct wavevectors, on a superlattice that is at least 12 Å across.", "The LO–TO splitting is from Born charges and ε∞ found by perturbation theory in our DFT code with r²SCAN.", "The optical frequencies at Γ are without the shift of the longitudinal modes.", "The zone's boundary is listed only where a wave doubles the cell.", "A negative frequency is an imaginary one.", "Wavevectors q are in the reciprocal axes of the conventional cell. After ≡ comes the shortest equivalent one.", "The values leave out spin–orbit coupling.", "The remaining notes are on the crystal's structure and ground state.", "In our tests on compounds of Rh, Ir, Pd, Pt or Au with oxygen or a halogen, the gap in r²SCAN was typically 30 to 50% narrower than HSE06's, which may itself be too wide."], "caution": "Some of these results are doubtful; see the notes after them.", "values": {"has_imaginary_modes": true, "most_imaginary_frequency_cm-1": -37, "most_imaginary_at": "q = (1/2, 1/2, 0)", "highest_frequency_cm-1": 621, "optical_frequencies_at_gamma_cm-1": [77, 88, 88, 91, 92, 98, 109, 117, 117, 122, 155, 160, 165, 165, 175, 175, 194, 194, 239, 239, 244, 259, 289, 303, 333, 333, 338, 346, 346, 360, 366, 366, 371, 451, 500, 508, 508, 525, 525, 530, 542, 586], "highest_longitudinal_frequency_at_gamma_cm-1": 610, "frequencies_at_zone_boundary_cm-1": {"q = (1/2, 1/2, 0)": [-37, 31, 46, 47, 72, 77, 84, 108, 111, 113, 130, 131, 138, 141, 160, 167, 167, 180, 200, 201, 207, 207, 241, 259, 267, 278, 290, 321, 328, 329, 349, 367, 368, 368, 397, 417, 439, 461, 475, 518, 522, 546, 557, 571, 621], "q = (1/2, 0, 1/2)": [-22, 50, 79, 79, 85, 87, 89, 105, 123, 129, 136, 139, 146, 149, 155, 161, 165, 172, 176, 181, 206, 254, 254, 256, 264, 307, 315, 315, 323, 339, 342, 349, 352, 391, 393, 397, 401, 498, 504, 521, 521, 544, 545, 566, 583], "q = (0, 0, 1) ≡ (1, 0, 0)": [55, 55, 61, 80, 80, 80, 101, 101, 109, 117, 121, 121, 123, 136, 136, 185, 189, 190, 190, 198, 204, 209, 209, 231, 290, 291, 296, 316, 318, 318, 360, 361, 361, 370, 394, 394, 432, 492, 513, 513, 537, 537, 558, 561, 569]}, "dispersion_cm-1": {"(ζ, 0, 0)": {"ζ = 0": [0, 0, 0, 77, 88, 91, 92, 98, 109, 111, 117, 117, 122, 155, 159, 165, 175, 175, 176, 194, 231, 239, 239, 244, 259, 289, 303, 333, 333, 338, 346, 360, 366, 366, 371, 389, 451, 500, 508, 508, 525, 530, 542, 586, 610], "ζ = 1/2*": [27, 39, 53, 76, 77, 83, 102, 103, 107, 108, 114, 119, 138, 139, 155, 156, 179, 183, 188, 193, 224, 225, 226, 249, 264, 281, 290, 332, 335, 343, 346, 348, 358, 368, 396, 409, 430, 484, 502, 509, 528, 533, 558, 572, 605], "ζ = 1": [55, 55, 61, 80, 80, 80, 101, 101, 109, 117, 121, 121, 123, 136, 136, 185, 189, 190, 190, 198, 204, 209, 209, 231, 290, 291, 296, 316, 318, 318, 360, 361, 361, 370, 394, 394, 432, 492, 513, 513, 537, 537, 558, 561, 569]}, "(ζ, ζ, 0)": {"ζ = 0": [0, 0, 0, 77, 88, 91, 92, 98, 109, 111, 117, 117, 122, 155, 159, 165, 175, 175, 176, 194, 231, 239, 239, 244, 259, 289, 303, 333, 333, 338, 346, 360, 366, 366, 371, 389, 451, 500, 508, 508, 525, 530, 542, 586, 610], "ζ = 1/4*": [14, 26, 46, 67, 78, 85, 90, 99, 100, 115, 116, 126, 137, 141, 153, 167, 177, 178, 182, 199, 222, 222, 240, 254, 271, 276, 290, 330, 334, 339, 344, 356, 366, 369, 387, 401, 447, 481, 488, 513, 524, 542, 549, 578, 616], "ζ = 1/2": [-37, 31, 46, 47, 72, 77, 84, 108, 111, 113, 130, 131, 138, 141, 160, 167, 167, 180, 200, 201, 207, 207, 241, 259, 267, 278, 290, 321, 328, 329, 349, 367, 368, 368, 397, 417, 439, 461, 475, 518, 522, 546, 557, 571, 621]}, "(0, 0, ζ)": {"ζ = 0": [0, 0, 0, 88, 88, 91, 92, 95, 98, 109, 117, 117, 142, 155, 159, 165, 165, 175, 175, 194, 194, 239, 239, 244, 259, 303, 333, 333, 338, 346, 346, 360, 366, 366, 371, 425, 451, 500, 508, 508, 525, 525, 530, 542, 586], "ζ = 1/2*": [45, 45, 65, 86, 86, 90, 101, 109, 109, 121, 121, 144, 144, 150, 155, 155, 174, 174, 184, 184, 186, 228, 257, 257, 299, 300, 321, 321, 324, 330, 351, 351, 352, 367, 367, 407, 434, 500, 521, 521, 526, 526, 548, 549, 574], "ζ = 1": [55, 55, 61, 80, 80, 80, 101, 101, 109, 117, 121, 121, 123, 136, 136, 185, 189, 190, 190, 198, 204, 209, 209, 231, 290, 291, 296, 316, 318, 318, 360, 361, 361, 370, 394, 394, 432, 492, 513, 513, 537, 537, 558, 561, 569]}}, "density_of_states": {"bin_width_cm-1": 40, "percent_of_modes": [2, 7, 12, 12, 10, 6, 6, 6, 11, 6, 4, 1, 6, 7, 4, 1], "percent_imaginary": 0.9}, "mean_frequency_cm-1": null, "zero_point_energy_meV_per_atom": null, "vibrational_entropy_J_per_K_mol_atoms": null, "isochoric_heat_capacity_J_per_K_mol_atoms": null}, "structure": {"cell": {"a": 8.222, "c": 6.491}, "sites": [["Sr", "8h", 0.2765, 0.2765, 0], ["Ca", "2a", 0, 0, 0], ["Au", "4d", 0, 0.5, 0.25], ["O", "16n", 0, 0.2533, 0.2351]], "relaxed_in": "r²SCAN", "starting_structure": "a calculated one, made by putting other elements into a structure from the Materials Project or the Crystallography Open Database and relaxing it with the learned potential PET-OMat"}, "ground_state": {"method": "r²SCAN", "program": "our DFT code", "energy_above_hull_meV_per_atom": 42, "magnetic_order": "none"}, "notes_on_the_results": {"notes": ["There are imaginary modes at 2 of the 4 wavevectors that were calculated. The lowest calculated mode is 37i cm⁻¹ at q = (1/2, 1/2, 0). It has 89% of its kinetic energy on Ca, and moves the atoms mostly along c. Ca moves furthest. So the crystal would distort at 0 K, unless zero-point motion prevents it. Heat can make such a structure stable, which harmonic phonons can't show. The interpolation between the waves goes down to 56i cm⁻¹, which may be its own error.", "The sums over the modes don't count as values, since they need every mode to be real. With every imaginary mode, which is 0.9% of all, taken as a real one of the same size, the sums over the zone give a mean frequency of 269 cm⁻¹, a zero-point energy of 50.1 meV per atom, and at 298 K an entropy of 26.3 and a heat capacity of 21.1 J/(K·mol of atoms). The lowest gap in the spectrum runs from 451 to 461 cm⁻¹.", "The dispersion's lines are in the reciprocal axes of the conventional cell, and run from Γ up to the wave that doubles the primitive cell. A point with * is interpolated, which is least sure for the lowest branches, and can make a real mode imaginary. At ζ = 0 the longitudinal modes have their shift for that direction. Here the interpolation may well make the lowest modes too soft."]}, "run_times": {"this_property": ["Our DFT code, r²SCAN single point, 36 runs: from 11 s (15 atoms, 128 k-points) to 38 s (30 atoms, 64 k-points) on 16 vCPUs (AMD EPYC), summing to 13 min.", "Our DFT code, r²SCAN DFPT permittivity and Born charges with their ground state (15 atoms, 96 k-points, further k-points of its own for the field's response): 26 s on 16 vCPUs (AMD EPYC).", "phonopy, phonon spectrum and thermal properties from given force constants (15 atoms): 4 s on 4 vCPUs (AMD EPYC).", "phonopy, phonon density of states from given force constants (15 atoms): 3 s on 4 vCPUs (AMD EPYC).", "phonopy, phonon dispersion from given force constants (15 atoms): 2 s on 4 vCPUs (AMD EPYC).", "Together these used 3.7 vCPU-hours."]}}